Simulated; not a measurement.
{"formula": "Ce4PuS10", "space_group": "I4/m", "property": "relaxed structure and formation energy", "method": {"name": "r²SCAN", "program": "dft", "known_error": "On compounds of Pa to Cm in our tests, with or without rVV10, it missed over 50 measured formation enthalpies by 0.07 to 0.08 eV per atom and 147 volumes by 2.2% on average."}, "notes": ["A learned potential took the relaxation's first steps, and DFT finished it. No distortion of lower symmetry was looked for, except any that an order of spins or orbitals brings, so the crystal may be unstable against one.", "The values with spin–orbit coupling rest on a further run, with no atom moved and the spins started along c. All the others leave it out. With Pa to Cm we haven't tested the coupling's effect on the formation energy against measurement, and it can differ much between functionals and between programs.", "The hull is built from a list of measured and predicted phases of these elements, in the same method. Most of those were relaxed by a learned potential and then loosely by DFT, which in a few left the potential's cell as it was.", "In our tests the cohesive energies of Th to Cm missed by up to 1 eV per atom.", "The density takes Pu's mass number as 244.", "A label such as S1 counts that element's sites, in the structure's order.", "Our list of phases has no other structure of this formula, so none was compared.", "r²SCAN leaves the 4f electron of trivalent Ce at the Fermi level, which can make an insulator a metal. A partly filled 4f shell has several states in r²SCAN, and a calculation can end in one that is up to 0.1 eV per atom above the lowest.", "A partly filled 5f shell has several states in r²SCAN, and a calculation can end in one that is up to 0.1 eV per atom above the lowest, with another gap and another ranking of the magnetic orders.", "The moments on plutonium are the spins alone, without the orbital moment, which opposes the spin and is usually as large or larger. The real moments on plutonium, and their order, may be quite different, or they may vanish. With five 5f electrons plutonium's real moment is about 1 μB at most, and with six it is zero, so a larger spin here doesn't mean a larger real moment.", "Plutonium has no stable isotope, so this crystal is radioactive.", "r²SCAN can choose the wrong magnetic order, or give one to a crystal that really has none."], "caution": "Some of these results are doubtful; see the notes after them.", "values": {"formation_energy_eV_per_atom": -1.981, "energy_above_hull_meV_per_atom": 43, "cohesive_energy_eV_per_atom": 5.23, "band_gap_eV": 0.72, "gap_is_direct": false, "least_direct_gap_eV": 0.73, "density_g_per_cm3": 5.34, "volume_Å3_per_atom": 23.34, "magnetic_order": "antiferromagnetic", "kind_of_order_is_decided_in_this_method": false, "net_moment_μB_per_formula_unit": 0.0, "formation_energy_with_spin_orbit_eV_per_atom": -1.987, "band_gap_with_spin_orbit_eV": 0.65, "dimensions_of_bonding": 3, "is_polar": false, "nearest_neighbours_Å": {"Pu–S": 2.81, "Ce–S": 2.83}, "neighbours": {"Ce": "8 S (2 at 2.83, 4 at 2.84 and 2 at 2.85 Å) [CeS₈ cube]", "Pu": "8 S at 2.81 Å [PuS₈ cube]", "S1": "4 Ce at 2.84 Å", "S2": "1 Pu at 2.81 Å and 3 Ce (1 at 2.83, 1 at 2.84 and 1 at 2.85 Å)"}, "lowest_mixture_of_other_formulas": [{"formula": "Ce2PuS5", "space_group": "Pnma", "share_of_atoms": 0.533, "formation_energy_eV_per_atom": -2.238, "structure_is_by_analogy": true}, {"formula": "CeS3", "space_group": "P2_1/m", "share_of_atoms": 0.333, "formation_energy_eV_per_atom": -1.567, "structure_is_by_analogy": true}, {"formula": "Ce3S5", "space_group": "Pnma", "share_of_atoms": 0.133, "formation_energy_eV_per_atom": -2.314, "structure_is_by_analogy": true}], "energy_above_that_mixture_meV_per_atom": 43}, "structure": {"cell": {"a": 10.319, "c": 6.577}, "sites": [["Ce", "8h", 0.2003, 0.3996, 0], ["Pu", "2a", 0, 0, 0], ["S", "4d", 0, 0.5, 0.25], ["S", "16i", 0.0993, 0.1977, 0.2487]], "relaxed_in": "r²SCAN", "before_relaxation": {"source": "a calculated one from the Alexandria database", "space_group": "I4/m", "cell": {"a": 10.337, "c": 6.548}, "sites": [["Ce", "8h", 0.2004, 0.3999, 0], ["Pu", "2a", 0, 0, 0], ["S", "4d", 0, 0.5, 0.25], ["S", "16i", 0.0994, 0.1976, 0.2474]]}}, "notes_on_the_results": {"notes": ["Through its 8 S, Ce shares edges with 9 Ce and 3 Pu. Through its 8 S, Pu shares edges with 12 Ce.", "The formation energy is relative to fcc Ce, distorted δ-Pu (not its usual form, antiferromagnetic in r²SCAN, unlike the real metal) and orthorhombic S₈.", "The magnetic order is undecided, since the orders that were compared may have ended in different structures or states.", "Its gap is called direct or indirect in the zone of the magnetic cell, which is twice as large as the crystal's primitive cell and folds its bands. r²SCAN puts the filled 5f levels of plutonium too high and the empty ones too low, so the real gap may be much wider than r²SCAN's.", "Its Ce comes out tetravalent, with no moment, which is doubtful in a compound without N, O, F or Cl: in our tests Ce was trivalent in all 30 such compounds that had a gap and a measured structure, though most of their formulas ask for that. So the real crystal, if it exists, may have moments on Ce, and then a narrower gap or none, whatever the method's usual error."]}, "run_times": {"relaxation_and_ground_state": ["The learned potential PET-OMat, first guess at the structure, which DFT may not use (15 atoms): 8 s on 4 vCPUs (Intel Xeon).", "r²SCAN single point, 2 runs (15 atoms, spin-polarised): 32 s (32 k-points) and 34 s (48 k-points, light settings) on 4 vCPUs.", "r²SCAN single point, 7 runs (spin-polarised): from 18 s (15 atoms, 96 k-points, light settings) to 19 min (30 atoms, 96 k-points) on 16 vCPUs, summing to 24 min.", "r²SCAN relaxation (15 atoms, 48 k-points, spin-polarised, 7 steps): 43 s on 16 vCPUs (AMD EPYC).", "r²SCAN single point with band energies, 3 runs (30 atoms, spin-polarised): from 2.2 min (18 k-points, bands at 13 k-points) to 13 min (96 k-points, bands at 150 k-points) on 16 vCPUs (AMD EPYC), summing to 27 min.", "r²SCAN+SOC single point with band energies (30 atoms, 18 k-points, bands at 13 k-points): 14 min on 16 vCPUs (Intel Xeon).", "Together these used 18 vCPU-hours."]}}